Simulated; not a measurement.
{"series": "Core levels after a step on bare Mo(110): first MCl₅ dissociates at its bond to Cl; and in this step the fragment gives Cl to the face", "what_changes": "the central atom M", "about": "These values are gathered from the members' own records, and the series may have further members that aren't given here. A pair of members is compared in the methods that have both. The methods disagree on it if two put it in opposite orders, each by more than any stated margin, and it's otherwise too close to tell if one is within that margin. Signs are counted likewise. A percentage is null where the mean size is within the margin. Agreement between methods doesn't show that they're right.", "quantities": [{"quantity": "Cl 2p3/2 binding energy from the Fermi level, in eV", "methods_and_checks": ["Plane-wave PAW DFT in VASP 6.6.1, as the difference of total energies with and without a core hole, corrected on a surface for the hole's periodic images. Each functional takes the same structure, which r²SCAN+rVV10 in our DFT code relaxed, mostly from a learned potential's proposal. Each element's binding energies are tied to one measured line, so the functionals' agreement on their size shows little, and it's their changes between members that test them. The runs have a frozen core, and on our test molecules r²SCAN's 2p shifts of Al, Si, P and S were on average 6 to 7% larger than all-electron PySCF's, by up to 0.6 eV, and some metals' were off by as large a share or more. A small shift whose initial- and final-state parts nearly cancel can be off by a larger one. A member with unlike atoms of an element gives the sort that its note names. Unless the quantity names an element, that atom can be of another element from one member to the next, as the one that binds comes first. Outside metals each face has its own zero, its vacuum level, so a change of binding energy between faces includes that of their potentials, and spectra wouldn't show it as it stands. Members can differ in their site and coverage, and their own records have the known errors."], "members": [{"member": "Mo", "note": "2p3/2 of Cl, bonded to 3 Mo of the surface; its own record has a doubt; its sort is unchecked against measurements", "r²SCAN": 199.3, "RPBE": 199.32, "PBEsol": 199.37}, {"member": "W", "note": "2p3/2 of Cl, bonded to 3 Mo of the surface; its own record has a doubt; its sort is unchecked against measurements", "r²SCAN": 199.28, "RPBE": 199.32, "PBEsol": 199.36}], "agreement": {"margin": 0.1, "all methods": {"on_each_member's_sign": {"agree": 2, "disagree": 0}, "on_each_pair's_order": {"agree": 0, "disagree": 0, "too_close_to_tell": 1}}, "RPBE against r²SCAN": {"on_each_member's_sign": {"agree": 2, "disagree": 0}, "on_each_pair's_order": {"agree": 0, "disagree": 0, "too_close_to_tell": 1}, "mean_difference": 0.03, "mean_absolute_difference_as_percent_of_the_mean_size": 0.0, "mean_absolute_difference_in_changes_between_members_as_percent_of_their_mean_size": null}, "PBEsol against r²SCAN": {"on_each_member's_sign": {"agree": 2, "disagree": 0}, "on_each_pair's_order": {"agree": 0, "disagree": 0, "too_close_to_tell": 1}, "mean_difference": 0.075, "mean_absolute_difference_as_percent_of_the_mean_size": 0.0, "mean_absolute_difference_in_changes_between_members_as_percent_of_their_mean_size": null}}}, {"quantity": "shift from the substrate's own line, of a surface atom that the species has changed, in eV", "methods_and_checks": ["Plane-wave PAW DFT in VASP 6.6.1, as the difference of total energies with and without a core hole, corrected on a surface for the hole's periodic images. Each functional takes the same structure, which r²SCAN+rVV10 in our DFT code relaxed, mostly from a learned potential's proposal. Each element's binding energies are tied to one measured line, so the functionals' agreement on their size shows little, and it's their changes between members that test them. The runs have a frozen core, and on our test molecules r²SCAN's 2p shifts of Al, Si, P and S were on average 6 to 7% larger than all-electron PySCF's, by up to 0.6 eV, and some metals' were off by as large a share or more. A small shift whose initial- and final-state parts nearly cancel can be off by a larger one. A member with unlike atoms of an element gives the sort that its note names. Unless the quantity names an element, that atom can be of another element from one member to the next, as the one that binds comes first. Outside metals each face has its own zero, its vacuum level, so a change of binding energy between faces includes that of their potentials, and spectra wouldn't show it as it stands. Members can differ in their site and coverage, and their own records have the known errors."], "members": [{"member": "Mo", "note": "3d5/2 of surface Mo bonded to 10 Mo, and to Mo and Cl of the species; its own record has a doubt; its sort is unchecked against measurements", "r²SCAN": -0.14, "RPBE": -0.14, "PBEsol": -0.14}, {"member": "W", "note": "3d5/2 of surface Mo bonded to 10 Mo, and to W and Cl of the species; its own record has a doubt; its sort is unchecked against measurements", "r²SCAN": -0.25, "RPBE": -0.26, "PBEsol": -0.26}], "agreement": {"margin": 0.1, "all methods": {"on_each_member's_sign": {"agree": 2, "disagree": 0}, "on_each_pair's_order": {"agree": 1, "disagree": 0}}, "RPBE against r²SCAN": {"on_each_member's_sign": {"agree": 2, "disagree": 0}, "on_each_pair's_order": {"agree": 1, "disagree": 0}, "mean_difference": -0.005, "mean_absolute_difference_as_percent_of_the_mean_size": 2.6, "mean_absolute_difference_in_changes_between_members_as_percent_of_their_mean_size": 9.1}, "PBEsol against r²SCAN": {"on_each_member's_sign": {"agree": 2, "disagree": 0}, "on_each_pair's_order": {"agree": 1, "disagree": 0}, "mean_difference": -0.005, "mean_absolute_difference_as_percent_of_the_mean_size": 2.6, "mean_absolute_difference_in_changes_between_members_as_percent_of_their_mean_size": 9.1}}}]}